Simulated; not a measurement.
{"formula": "Hf3Pd4Sb4", "space_group": "Pm", "property": "band gap", "method": {"name": "HSE06, without phonons or spin–orbit coupling, but for the values that name the coupling", "program": "dft", "known_error": "In our tests HSE06 closed several narrow gaps, of up to 0.3 eV, and an optical one of 0.75 eV. A zero can also be false where the real crystal has a lower symmetry."}, "values": {"band_gap_eV": 0.0, "band_gap_with_spin_orbit_eV": 0.0}, "structure": {"cell": {"a": 6.882, "b": 4.16, "c": 7.962, "beta": 90.82}, "sites": [["Hf", "1a", 0, 0, 0], ["Hf", "1a", 0.4863, 0, 0.096], ["Hf", "1b", 0.567, 0.5, 0.4993], ["Pd", "1a", 0.4196, 0, 0.7321], ["Pd", "1a", 0.8866, 0, 0.3613], ["Pd", "1b", 0.1832, 0.5, 0.2245], ["Pd", "1b", 0.655, 0.5, 0.8621], ["Sb", "1a", 0.28, 0, 0.4187], ["Sb", "1a", 0.8173, 0, 0.6829], ["Sb", "1b", 0.2553, 0.5, 0.8903], ["Sb", "1b", 0.7739, 0.5, 0.18]], "relaxed_in": "r²SCAN", "starting_structure": "a calculated one from the Open Quantum Materials Database"}, "ground_state": {"method": "r²SCAN", "program": "dft", "energy_above_hull_meV_per_atom": 108, "band_gap_eV": 0.0, "band_gap_with_spin_orbit_eV": 0.0, "magnetic_order": "none"}, "notes_on_the_results": {"notes": ["The valence and conduction bands overlap, by at least 0.37 eV.", "When HSE06 is made self-consistent with spin–orbit coupling, any gap is still under 0.05 eV.", "The remaining notes are on the crystal's structure and ground state.", "The crystal lies 108 meV per atom above another structure of this formula, one from OQMD in space group I-42m."]}, "run_times": {"this_property": ["HSE06 single point with band energies (11 atoms, 72 k-points, bands at 10 k-points): 1.7 min on 16 vCPUs (Intel Xeon).", "HSE06+SOC single point with band energies (11 atoms, 72 k-points, bands at 4 k-points): 13 min on 32 vCPUs (Intel Xeon).", "Together these used 7.2 vCPU-hours."]}}